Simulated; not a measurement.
{"formula": "Na3MnAs2", "space_group": "Ibam", "property": "magnetic moments under pressure", "method": {"name": "r²SCAN, from cells of slightly less and more volume with the shape and atoms relaxed, at 0 K", "program": "dft", "known_error": "In our tests of r²SCAN on three strongly magnetic metals, the net moment's fall with pressure was within 12% of the measured one in two of them, but three times too small in YFe₂, and in 29 crystals whose d ln m/d ln V was 1 or more, another meta-GGA found no magnetic order in half, and typically differed by a factor of two in the rest."}, "notes": ["The remaining notes are on the crystal's structure and ground state.", "r²SCAN can give a metal moments that are too large, or that the real one lacks, and can choose the wrong order."], "caution": "Some of these results are doubtful; see the notes after them.", "values": {"log_moment_slope_with_log_volume": 0.11, "hydrostatic_bulk_modulus_GPa": 18.8}, "structure": {"cell": {"a": 6.769, "b": 13.741, "c": 6.166}, "sites": [["Na", "4a", 0, 0, 0.25], ["Na", "8j", 0.2053, 0.3155, 0], ["Mn", "4b", 0.5, 0, 0.25], ["As", "8j", 0.2018, 0.6057, 0]], "relaxed_in": "r²SCAN", "starting_structure": "a calculated one from the Alexandria database"}, "ground_state": {"method": "r²SCAN", "program": "dft", "energy_above_hull_meV_per_atom": 68, "magnetic_order": "ferromagnetic"}, "notes_on_the_results": {"notes": ["With 2% less and more volume (steps of 0.02 in ln V), and the shape and atoms relaxed, in the same magnetic order, the pressure changes by +0.39 and −0.37 GPa, which is a bulk modulus of 18.8 GPa. Each 1% of volume changes a by 0.98%, b by −0.23% and c by 0.24%.", "The integral of the spin density's size, which is 0.79 μB per atom, changes by −0.21% when squeezed and by +0.23% when stretched, so d ln m/d ln V is 0.11. The net moment doesn't change.", "Its elastic constants give a hydrostatic bulk modulus of 17.6 GPa instead, so the modulus and any slopes are rough."]}, "run_times": {"this_property": ["r²SCAN relaxation in a fixed cell, 8 runs (12 atoms, 320 k-points, spin-polarised): from 13 s (1 step) to 45 s (3 steps) on 16 vCPUs, summing to 2.7 min."]}}